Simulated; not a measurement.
{"formula": "ErBi2O4Br", "space_group": "P4/mmm", "property": "refractive index and optical absorption", "method": {"name": "r²SCAN by independent particles, moved to HSE06's gap, without excitons, local fields, phonons or spin–orbit coupling", "program": "our DFT code"}, "notes": ["If p, d or f levels of Bi form a band edge, spin–orbit coupling mixes them, which can brighten a weak or forbidden transition, though not one that parity forbids, and can shrink the spread between polarisations. The 4f electrons of Er are held in the core, so every transition from or to them is missing, and the real crystal can absorb light below these onsets.", "The onsets share the error of HSE06's gap. In our tests on 56 compounds of Tl, Pb or Bi, HSE06 without spin–orbit coupling missed the measured gap by 0.5 eV on average, and was usually too wide.", "The remaining notes are on the crystal's structure and ground state.", "Er is calculated as trivalent, with its 4f electrons held in the core, so their moment and levels are left out. Its PAW file is pslibrary's, regenerated with an added f projector that was set by agreement with VASP.", "The gap in r²SCAN is typically 20 to 30% too narrow, by our tests.", "With spin–orbit coupling a gap in r²SCAN is usually too narrow, so it needn't be nearer the real one than the gap without.", "The ground state's values with spin–orbit coupling are our DFT code's without it, plus the changes that VASP finds in r²SCAN, since our DFT code can't add it with our PAW files that hold 4f electrons in the core."], "caution": "Some of these results are doubtful; see the notes after them.", "structure": {"cell": {"a": 3.858, "c": 9.241}, "sites": [["Er", "1a", 0, 0, 0], ["Bi", "2h", 0.5, 0.5, 0.2666], ["O", "4i", 0, 0.5, 0.1464], ["Br", "1b", 0, 0, 0.5]], "relaxed_in": "r²SCAN", "starting_structure": "a measured one from the Crystallography Open Database"}, "values": {"refractive_index_at_long_wavelengths": 2.27, "electronic_permittivity": 5.16, "refractive_index_at_589_nm": 2.36, "refractive_index_at_589_nm_by_polarisation": {"across c": 2.39, "along c": 2.31}, "birefringence_at_long_wavelengths": 0.084, "birefringence_at_589_nm": 0.085, "abbe_number": null, "onset_of_direct_absorption_at_1_per_μm_eV": 3.06, "onset_above_band_gap_eV": 0.72, "onset_of_direct_absorption_at_10_per_μm_eV": 4.34, "direct_absorption_at_589_nm_per_μm": 0, "efficiency_of_an_ideal_solar_cell_0.5_μm_thick_by_direct_absorption_percent": 3.2}, "ground_state": {"method": "r²SCAN", "program": "our DFT code", "energy_above_hull_meV_per_atom": 0, "magnetic_order_without_4f_moments": "none"}, "notes_on_the_results": {"notes": ["Every transition is moved up by 0.60 eV, which makes the least direct gap 2.85 eV, as in HSE06. The band gap in HSE06 is 2.35 eV, and without phonons nothing is absorbed between the two.", "The transition across r²SCAN's least direct gap, at Γ, is weak: its Kane energy 2|p|²/m is 0.99 eV, as a mean over polarisations (0.00 across c and 3.0 along c). The first transition at that point whose mean Kane energy is 1 eV or more lies 0.60 eV higher.", "Some polarisation reaches 1 per μm at 2.88 eV, and at 3.59 eV all of them do, a spread of 0.71 eV. By axis, it is first reached at 3.59 eV across c and 2.88 eV along c.", "Up to 10 eV, the mean ε₂, smoothed, has a peak of 11 at 6.8 eV.", "The mean index rises by 0.0761 from 656 to 486 nm, for an Abbe number of 17.9, which doesn't count, since with phonons the crystal would absorb some of that light across its indirect gap.", "Sunlight (AM1.5G) offers 8.3 mA/cm² above the band gap of 2.35 eV, of which a film 500 nm thick on a mirror, with no reflection at its front, absorbs 1.8 by direct transitions. With only the radiative loss of a perfect absorber with that gap, a film's efficiency would be 3.2%. With so indirect a gap a real film also absorbs with a phonon's help, as silicon does, and could be far more efficient.", "Spin–orbit coupling, which is left out, narrows the least direct gap by an estimated 0.17 eV, and may move the onsets by as much.", "The remaining notes are on the crystal's structure and ground state.", "The ground state's band edges weren't searched for again with spin–orbit coupling, so its gap with that may be too wide."], "on_the_method": {"known_error": "We have no test with 4f electrons held in the core, and in our tests on 54 other crystals with direct gaps over 1.2 eV, it missed the refractive index measured below the gap by 3% on average."}}, "run_times": {"this_property": ["Our DFT code, HSE06 single point with band energies (8 atoms, 72 k-points, bands at 3 k-points): 30 s on 16 vCPUs (AMD EPYC).", "Our DFT code, r²SCAN single point with independent-particle optics, 2 runs (8 atoms, 147 k-points): 8 s (1 k-point for the optics, 18 empty bands) and 63 s (34 empty bands) on 4 vCPUs (AMD EPYC).", "Together these used 13 vCPU-minutes."]}}